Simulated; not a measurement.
{"formula": "Nb3V8W", "space_group": "P3m1", "property": "Bader charges", "method": {"name": "r²SCAN, with Bader's analysis of the density", "program": "our DFT code", "known_error": "In our tests on over 100 crystals, our DFT code's and VASP's mean charges of an element differed by 0.01 e in the median, and by about 0.3 e at most, in perchlorates, where our DFT code's match a calculation with all the electrons."}, "notes": ["Sites are numbered by element in the order of the structure's list, and are given only where an element's atoms differ by 0.05 e or more.", "A Bader charge is not an oxidation state: in a salt it's usually smaller, and in an alloy it also counts how the atoms share the space.", "Our own script averages the atoms' charges, and gives any maximum of the density on a bond between two like atoms of a non-metal or metalloid to those atoms.", "Electrons between the atoms, as in an electride, count as an atom's unless the density has a maximum there.", "The values leave out spin–orbit coupling."], "values": {"mean_charges_e": {"Nb": 0.49, "V": -0.06, "W": -0.98}, "charges_of_unlike_sites_e": {"Nb1": 0.59, "Nb2": 0.42, "Nb3": 0.48, "V1": -0.26, "V2": -0.01, "V3": -0.08, "V4": 0.0}, "mean_basin_volumes_Å3": {"Nb": 16.6, "V": 13.3, "W": 21.9}}, "structure": {"cell": {"a": 5.048, "c": 8.056}, "sites": [["Nb", "1a", 0, 0, 0], ["Nb", "1a", 0, 0, 0.3796], ["Nb", "1b", "1/3", "2/3", 0.5048], ["V", "1c", "2/3", "1/3", 0.4411], ["V", "1c", "2/3", "1/3", 0.9401], ["V", "3d", 0.4973, 0.5027, 0.187], ["V", "3d", 0.8356, 0.1644, 0.6937], ["W", "1b", "1/3", "2/3", 0.8797]], "relaxed_in": "r²SCAN", "starting_structure": "a calculated one from the Open Quantum Materials Database"}, "ground_state": {"method": "r²SCAN", "program": "our DFT code", "energy_above_hull_meV_per_atom": 7, "magnetic_order": "none"}, "run_times": {"this_property": ["Our DFT code, r²SCAN single point with Bader charges (12 atoms, 600 k-points): 80 s on 4 vCPUs (AMD EPYC)."]}}